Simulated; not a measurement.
{"material": "Li(110) on Ta₂C(0001) (anti-CdI₂ structure)", "family": "metal films on conducting carbides and nitrides", "design": {"metal": "Li(110)", "substrate": "Ta2C(0001)"}, "interface": "Li(110) on Ta₂C(0001) (anti-CdI₂ structure)", "metal_structure": "bcc", "model": "A clean film on a clean face, at 0 K. It is strained to a common cell with at least six of its atoms to a layer, and never to a smaller one or a multiple of that, even where the two lattices match, so it usually meets the face at many different sites. The work of adhesion is the work to part them, or twice the metal's surface energy if that is less. The contact angle follows from it by the Young–Dupré equation.", "method": "r²SCAN+rVV10 with PAW at 450 eV, in the DFT code. The learned potential PET-MAD searched for the face's reconstruction and the film's placing, and DFT relaxed the lowest that it found, with the ceramic's lower half held and the film's outer layers rigid. There is no dipole correction. Each material's crystal and surface energy, and an insulator's band edges, were calculated once beforehand, and aren't among this design's timed runs.", "check_against_measurements": {"summary": "The work of adhesion was compared with published wetting, mostly read at second hand (Samsonov 1980, Xiao 1996, Nicholas 1998, Frage 2002, and others). Nearly all is of liquid drops, whose works were divided by 0.78, the median ratio of the liquids' measured tensions to the calculated surface energies. Only six pairs on these crystals were scored, too few for a verdict. Changes between Ag, Cu, Co and Ni on TiN were 0.89 J/m² off, against 1.68 for predicting none. The one change of substrate was 2.7 J/m² off, against a single doubtful angle for Co on ZrN, so the least change is supported only for a change of metal. On TiN and TiC, Ag, Cu, Co and Sn came out 0.5 to 1.2 J/m² too high. Pairs that reacted in the laboratory or were disputed were left out, though some are allowed here, such as Co on TiC. The angle was not scored, and the height is unchecked. Those six are all on the rock salt structure. Two that were found later, Cu on Mo₂C and Ag on Ti₂SnC, were missed by 0.1 and 0.2 J/m². The second was calculated to wet fully, so its value is just twice silver's surface energy. The other structures are unchecked, as are films of Sb, Bi and compounds.", "properties": {"work of adhesion": {"bar": "missed, with an error in a change of 1.30 J/m² where at most 0.45 was allowed, on 4 independent changes where 8 were needed", "least_change_taken_as_resolved": "1.5 J/m²"}}}, "caution": "Some of these results are doubtful; see the notes after them.", "work_of_adhesion_J_per_m2": 1.1, "work_to_part_J_per_m2": 2.41, "work_to_part_before_sides_relax_J_per_m2": 2.49, "work_to_part_by_PET_MAD_J_per_m2": 2.33, "contact_angle_degrees": 0, "metal_surface_energy_J_per_m2": 0.55, "ceramic_surface_energy_mean_of_both_faces_J_per_m2": 3.41, "first_layer_above_highest_ceramic_atom_angstrom": 2.47, "first_layer_to_nearest_ceramic_atom": {"Li–Ta": {"least_angstrom": 2.99, "mean_angstrom": 3.03}, "Li–C": {"least_angstrom": 4.07, "mean_angstrom": 4.1}}, "in_the_top_angstrom_of_a_cell_of_the_bare_face": "1 Ta", "area_angstrom2": 108.4, "film_principal_strains": [0.0139, -0.0364], "angle_as_laid_between_film_shortest_in_plane_bond_and_face_shortest_repeat_degrees": 11.7, "k_mesh": [3, 2, 1], "crystals": ["Ta₂C is indexed in P-3m1, with a = 3.103 Å, c = 4.933 Å, as DFT relaxed it. It started from the Crystallography Open Database's entry 8101059, which PET-MAD relaxed first."], "structure_relaxed_by_PET_MAD": {"cell_angstrom": [[-7.757, 2.687, 0.0], [-1.551, -13.436, 0.0], [0.0, 0.0, 28.447]], "elements": ["Ta", "Ta", "Ta", "Ta", "Ta", "Ta", "Ta", "Ta", "Ta", "Ta", "Ta", "Ta", "Ta", "C", "C", "C", "C", "C", "C", "C", "C", "C", "C", "C", "C", "C", "Ta", "Ta", "Ta", "Ta", "Ta", "Ta", "Ta", "Ta", "Ta", "Ta", "Ta", "Ta", "Ta", "Ta", "Ta", "Ta", "Ta", "Ta", "Ta", "Ta", "Ta", "Ta", "Ta", "Ta", "Ta", "Ta", "C", "C", "C", "C", "C", "C", "C", "C", "C", "C", "C", "C", "C", "Ta", "Ta", "Ta", "Ta", "Ta", "Ta", "Ta", "Ta", "Ta", "Ta", "Ta", "Ta", "Ta", "Li", "Li", "Li", "Li", "Li", "Li", "Li", "Li", "Li", "Li", "Li", "Li", "Li", "Li", "Li", "Li", "Li", "Li", "Li", "Li", "Li", "Li", "Li", "Li", "Li", "Li", "Li", "Li", "Li", "Li", "Li", "Li", "Li", "Li", "Li", "Li", "Li", "Li", "Li", "Li", "Li", "Li", "Li", "Li", "Li", "Li", "Li", "Li", "Li", "Li", "Li", "Li"], "positions_angstrom": [[-4.653, -9.854, 5.5], [-7.756, -9.854, 5.5], [-3.101, -7.166, 5.5], [-6.204, -7.166, 5.5], [-1.55, -9.854, 5.5], [-4.653, -4.479, 5.5], [-7.756, -4.479, 5.5], [-3.101, -1.792, 5.5], [-6.204, -1.792, 5.5], [-1.55, -4.479, 5.5], [-3.101, -12.541, 5.5], [-4.653, 0.895, 5.5], [-7.756, 0.895, 5.5], [-3.102, -10.749, 6.71], [-6.205, -10.749, 6.71], [-1.551, -8.062, 6.71], [-4.654, -8.062, 6.71], [-7.756, -8.062, 6.71], [-3.102, -5.375, 6.71], [-6.205, -5.375, 6.71], [-1.551, -2.688, 6.71], [-4.654, -2.688, 6.71], [-7.756, -2.688, 6.71], [-7.756, 2.687, 6.71], [-3.102, -0.0, 6.71], [-6.205, -0.0, 6.71], [-6.206, -8.957, 7.956], [-1.551, -11.644, 7.956], [-4.654, -6.27, 7.956], [-7.757, -6.27, 7.956], [-3.103, -8.957, 7.956], [-6.206, -3.583, 7.956], [-1.551, -6.27, 7.956], [-4.654, -0.896, 7.956], [-7.757, -0.896, 7.956], [-3.103, -3.583, 7.956], [-4.654, -11.644, 7.956], [-6.206, 1.791, 7.956], [-1.551, -0.896, 7.956], [-4.652, -9.856, 10.406], [-7.753, -9.856, 10.408], [-3.102, -7.168, 10.404], [-6.204, -7.168, 10.404], [-1.55, -9.855, 10.405], [-4.654, -4.478, 10.404], [-7.758, -4.48, 10.403], [-3.101, -1.792, 10.407], [-6.203, -1.79, 10.407], [-1.551, -4.479, 10.405], [-3.099, -12.542, 10.407], [-4.652, 0.894, 10.409], [-7.753, 0.895, 10.408], [-3.098, -10.752, 11.653], [-6.199, -10.751, 11.657], [-1.55, -8.065, 11.649], [-4.649, -8.063, 11.651], [-7.751, -8.064, 11.651], [-3.1, -5.376, 11.649], [-6.204, -5.377, 11.647], [-1.548, -2.688, 11.653], [-4.653, -2.689, 11.652], [-7.757, -2.69, 11.65], [0.007, -0.002, 11.656], [-3.1, -0.004, 11.656], [-6.202, -0.002, 11.657], [-6.196, -8.957, 12.879], [-1.544, -11.644, 12.877], [-4.652, -6.269, 12.872], [-7.756, -6.273, 12.872], [-3.099, -8.964, 12.88], [-6.211, -3.59, 12.872], [-1.554, -6.279, 12.875], [-4.656, -0.905, 12.883], [-7.758, -0.904, 12.879], [-3.103, -3.585, 12.873], [-4.646, -11.652, 12.881], [-6.197, 1.788, 12.882], [-1.545, -0.897, 12.878], [-12.432, -7.234, 15.292], [-10.963, -4.531, 15.284], [-9.376, -1.852, 15.268], [-10.781, 0.922, 15.282], [-10.756, -9.849, 15.3], [-9.295, -7.155, 15.304], [-7.809, -4.483, 15.287], [-6.214, -1.834, 15.298], [-9.247, -12.602, 15.278], [-7.714, -9.862, 15.282], [-13.979, -4.451, 15.269], [-12.442, -1.74, 15.267], [-13.911, -9.916, 15.288], [-14.217, -8.317, 17.987], [-13.093, -5.587, 17.973], [-12.1, -2.773, 18.002], [-11.386, 0.208, 18.018], [-12.047, -10.227, 17.988], [-10.893, -7.409, 17.984], [-9.765, -4.555, 17.995], [-8.914, -1.53, 18.051], [-9.763, -11.979, 18.037], [-8.714, -9.193, 18.007], [-7.588, -6.439, 17.992], [-6.65, -3.506, 17.998], [-5.87, -0.438, 17.996], [-12.566, -7.804, 20.491], [-11.612, -4.911, 20.491], [-10.657, -2.017, 20.491], [-9.702, 0.877, 20.491], [-10.299, -9.665, 20.491], [-9.344, -6.771, 20.491], [-8.39, -3.877, 20.491], [-7.435, -0.983, 20.491], [-8.031, -11.525, 20.491], [-7.077, -8.631, 20.491], [-13.879, -3.05, 20.491], [-12.924, -0.156, 20.491], [-13.521, -10.698, 20.491], [-14.178, -8.321, 22.947], [-13.223, -5.427, 22.947], [-12.268, -2.534, 22.947], [-11.313, 0.36, 22.947], [-11.91, -10.182, 22.947], [-10.955, -7.288, 22.947], [-10.001, -4.394, 22.947], [-9.046, -1.5, 22.947], [-9.643, -12.042, 22.947], [-8.688, -9.148, 22.947], [-7.733, -6.254, 22.947], [-6.778, -3.36, 22.947], [-5.824, -0.466, 22.947]]}, "structure_relaxed_by_DFT": {"cell_angstrom": [[-7.757, 2.687, 0.0], [-1.551, -13.436, 0.0], [0.0, 0.0, 28.447]], "elements": ["Ta", "Ta", "Ta", "Ta", "Ta", "Ta", "Ta", "Ta", "Ta", "Ta", "Ta", "Ta", "Ta", "C", "C", "C", "C", "C", "C", "C", "C", "C", "C", "C", "C", "C", "Ta", "Ta", "Ta", "Ta", "Ta", "Ta", "Ta", "Ta", "Ta", "Ta", "Ta", "Ta", "Ta", "Ta", "Ta", "Ta", "Ta", "Ta", "Ta", "Ta", "Ta", "Ta", "Ta", "Ta", "Ta", "Ta", "C", "C", "C", "C", "C", "C", "C", "C", "C", "C", "C", "C", "C", "Ta", "Ta", "Ta", "Ta", "Ta", "Ta", "Ta", "Ta", "Ta", "Ta", "Ta", "Ta", "Ta", "Li", "Li", "Li", "Li", "Li", "Li", "Li", "Li", "Li", "Li", "Li", "Li", "Li", "Li", "Li", "Li", "Li", "Li", "Li", "Li", "Li", "Li", "Li", "Li", "Li", "Li", "Li", "Li", "Li", "Li", "Li", "Li", "Li", "Li", "Li", "Li", "Li", "Li", "Li", "Li", "Li", "Li", "Li", "Li", "Li", "Li", "Li", "Li", "Li", "Li", "Li", "Li"], "positions_angstrom": [[-4.653, -9.854, 5.5], [-7.756, -9.854, 5.5], [-3.101, -7.166, 5.5], [-6.204, -7.166, 5.5], [-1.55, -9.854, 5.5], [-4.653, -4.479, 5.5], [-7.756, -4.479, 5.5], [-3.101, -1.792, 5.5], [-6.204, -1.792, 5.5], [-1.55, -4.479, 5.5], [-3.101, -12.541, 5.5], [-4.653, 0.895, 5.5], [-7.756, 0.895, 5.5], [-3.102, -10.749, 6.71], [-6.205, -10.749, 6.71], [-1.551, -8.062, 6.71], [-4.654, -8.062, 6.71], [-7.756, -8.062, 6.71], [-3.102, -5.375, 6.71], [-6.205, -5.375, 6.71], [-1.551, -2.688, 6.71], [-4.654, -2.688, 6.71], [-7.756, -2.688, 6.71], [-7.756, 2.687, 6.71], [-3.102, -0.0, 6.71], [-6.205, -0.0, 6.71], [-6.206, -8.957, 7.956], [-1.551, -11.644, 7.956], [-4.654, -6.27, 7.956], [-7.757, -6.27, 7.956], [-3.103, -8.957, 7.956], [-6.206, -3.583, 7.956], [-1.551, -6.27, 7.956], [-4.654, -0.896, 7.956], [-7.757, -0.896, 7.956], [-3.103, -3.583, 7.956], [-4.654, -11.644, 7.956], [-6.206, 1.791, 7.956], [-1.551, -0.896, 7.956], [-4.648, -9.86, 10.427], [-7.75, -9.859, 10.426], [-3.1, -7.172, 10.423], [-6.2, -7.172, 10.423], [-1.547, -9.86, 10.424], [-4.651, -4.483, 10.421], [-7.755, -4.484, 10.421], [-3.099, -1.796, 10.424], [-6.203, -1.796, 10.423], [-1.548, -4.483, 10.422], [-3.097, -12.546, 10.426], [-4.649, 0.89, 10.427], [-7.751, 0.891, 10.425], [-3.098, -10.753, 11.67], [-6.199, -10.753, 11.671], [-1.549, -8.066, 11.664], [-4.649, -8.064, 11.667], [-7.751, -8.065, 11.666], [-3.101, -5.377, 11.662], [-6.203, -5.378, 11.662], [-1.549, -2.69, 11.665], [-4.654, -2.691, 11.664], [-7.757, -2.692, 11.663], [0.006, -0.003, 11.668], [-3.099, -0.004, 11.67], [-6.203, -0.005, 11.669], [-6.197, -8.957, 12.902], [-1.541, -11.646, 12.901], [-4.651, -6.268, 12.898], [-7.753, -6.271, 12.896], [-3.097, -8.961, 12.902], [-6.208, -3.588, 12.895], [-1.552, -6.275, 12.897], [-4.652, -0.904, 12.902], [-7.757, -0.902, 12.9], [-3.103, -3.584, 12.896], [-4.646, -11.65, 12.907], [-6.198, 1.787, 12.903], [-1.544, -0.899, 12.9], [-12.408, -7.21, 15.388], [-10.933, -4.501, 15.373], [-9.356, -1.815, 15.348], [-10.776, 0.95, 15.367], [-10.746, -9.836, 15.392], [-9.277, -7.148, 15.395], [-7.793, -4.471, 15.384], [-6.198, -1.811, 15.378], [-9.236, -12.58, 15.358], [-7.68, -9.86, 15.371], [-13.952, -4.434, 15.367], [-12.424, -1.711, 15.366], [-13.911, -9.895, 15.38], [-14.202, -8.348, 17.982], [-13.142, -5.574, 17.986], [-12.158, -2.758, 18.012], [-11.346, 0.196, 18.02], [-12.019, -10.271, 17.977], [-10.919, -7.396, 17.992], [-9.827, -4.526, 18.009], [-8.943, -1.553, 18.06], [-9.693, -12.009, 18.042], [-8.694, -9.176, 18.003], [-7.614, -6.378, 17.985], [-6.664, -3.482, 17.994], [-5.833, -0.488, 17.984], [-12.564, -7.804, 20.471], [-11.609, -4.91, 20.471], [-10.654, -2.016, 20.471], [-9.7, 0.877, 20.471], [-10.296, -9.664, 20.471], [-9.342, -6.77, 20.471], [-8.387, -3.877, 20.471], [-7.432, -0.983, 20.471], [-8.029, -11.525, 20.471], [-7.074, -8.631, 20.471], [-13.876, -3.05, 20.471], [-12.922, -0.156, 20.471], [-13.518, -10.698, 20.471], [-14.175, -8.321, 22.927], [-13.22, -5.427, 22.927], [-12.265, -2.533, 22.927], [-11.311, 0.361, 22.927], [-11.907, -10.181, 22.927], [-10.953, -7.287, 22.927], [-9.998, -4.394, 22.927], [-9.043, -1.5, 22.927], [-9.64, -12.041, 22.927], [-8.685, -9.148, 22.927], [-7.73, -6.254, 22.927], [-6.776, -3.36, 22.927], [-5.821, -0.466, 22.927]]}, "work_of_adhesion_is_capped": "The calculated work to part is larger than the metal's own work of cohesion, so the work of adhesion is the latter. The work to part is the interface's, and a margin of under about 0.1 J/m² doesn't settle which would break first.", "notes_on_the_results": {"warnings": ["The first layer's atoms have moved sideways against one another by 1.1 Å in rms, so that layer has turned or rearranged under the rest of the film, and the results are for that structure. In PET-MAD this placing takes 2.33 J/m² to part, against a median of 2.33 for all 16."]}, "run_times": ["search of a film's placings with PET-MAD (130 atoms): 87 s on 16 vCPUs (AMD EPYC).", "r²SCAN+rVV10 relaxation of a slab, 5 runs (52 to 130 atoms): 28 to 244 s each on 16 vCPUs (AMD EPYC, Intel Xeon)."]}